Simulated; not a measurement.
{"formula": "AgCoO2", "space_group": "P6_3/mmc", "property": "point defect", "of": {"defect": "interstitial Li"}, "method": {"name": "HSE06 supercell at one k-point, with the atoms held where r²SCAN left them after a search in PBEsol, and corrected for its size", "program": "VASP 6.6.1, with our DFT code for the band gap and the permittivities, and pydefect 0.10.1 for the correction"}, "notes": ["Charges from +1 to −1 were calculated, in a supercell of 144 atoms whose images lie 8.6 Å apart. There, at one mean-value k-point, away from Γ, VASP relaxed seven defect structures with PBEsol, and then, with r²SCAN, the best at each charge that the defect held. A relaxation stops, often at its first step in the second functional, once it is predicted to gain under 4 meV more in the first or 8 meV in the second, and that gain is counted. One that runs out of steps may have up to 50 meV left. The size correction (after Kumagai and Oba) uses a static permittivity of 11.2 to 13.1 by axis.", "Only its likeliest places were calculated, so a lower one may have been missed. Only the nearest neighbours are listed, so longer bonds may be left out. The host's Co may turn high-spin beside a defect, which wasn't sought, so lower states may have been missed.", "HSE06 may make the gap of a non-magnetic compound of Co far too wide, as it does pyrite's by over 1 eV, so levels may lie nearer one edge or both than is given.", "The remaining notes are on the crystal's structure and ground state.", "r²SCAN puts Cu's and Ag's filled d levels too high, so such a compound's gap is typically 0.8 to 1.5 eV too narrow, and can close."], "caution": "Some of these results are doubtful; see the notes after them.", "structure": {"cell": {"a": 2.859, "c": 24.565}, "sites": [["Ag", "2a", 0, 0, 0], ["Ag", "2c", "1/3", "2/3", 0.25], ["Co", "4f", "1/3", "2/3", 0.625], ["O", "4e", 0, 0, 0.0861], ["O", "4f", "1/3", "2/3", 0.1639]], "relaxed_in": "r²SCAN", "starting_structure": "a calculated one from the Materials Project"}, "values": {"host_band_gap_eV": 2.76, "stable_charges": null, "transition_levels": [{"charges": "+1/0", "above_valence_band_eV": null, "below_conduction_band_eV": null}]}, "ground_state": {"method": "r²SCAN", "program": "our DFT code", "energy_above_hull_meV_per_atom": 0, "magnetic_order": "none"}, "notes_on_the_results": {"notes": ["VASP then ran HSE06 on two of the defect's structures and on the perfect cell, with the atoms held. Those are the states that were stable in r²SCAN or might become so, and the hybrid hasn't tested any other charge. The valence-band top is the perfect cell's highest level, moved by r²SCAN's step from its k-point to the true top, and the gap of 2.8 eV is HSE06's by our DFT code.", "The study in r²SCAN has these doubts. At a charge of 0 no state was found that holds the electron tightly, but it may well trap itself on Co, so that charge's energy and levels aren't settled. The hybrid ran only on its structures, so a level beside a charge of 0 isn't settled here either.", "A carrier that is widely spread in r²SCAN isn't shown to be localised in the hybrid. In so small a cell its exchange with itself and the size correction then make its level too deep, so that isn't settled.", "As the Fermi level rises through the gap, the defect's charge seems to go from +1 to 0. (+1/0) isn't settled, and came out 2.47 eV above the valence-band top and 0.29 eV below the conduction-band bottom. No negative state was found to be stable in the gap.", "Counting from the valence-band top, the study from r²SCAN's energies, in the same gap, has (+1/0) shallow, about 0.055 eV from the conduction-band bottom by a hydrogen-like model. Not all of that study's levels are settled.", "At a charge of +1, it has 3 O at 1.76 to 1.79 Å. At a charge of 0, with one unpaired electron and 49% of the atoms' spin on five Co and one Ag, it has 3 O at 1.78 Å."], "on_the_method": {"known_error": "This sort of defect wasn't checked systematically, but donors' levels deeper than 0.1 eV were 0.3 eV from measured ones on average, and anion vacancies' 0.5 eV."}}, "run_times": {"this_property": ["Our DFT code, r²SCAN single point (16 atoms, 64 k-points): 5 s on 4 vCPUs (AMD EPYC).", "Our DFT code, HSE06 single point with band energies (16 atoms, 200 k-points, bands at 4 k-points): 2.2 min on 16 vCPUs (Intel Xeon).", "Our DFT code, r²SCAN single point with band energies (16 atoms, 200 k-points, bands at 4 k-points): 9 s on 4 vCPUs (AMD EPYC).", "Our DFT code, r²SCAN DFPT Γ-point phonons, permittivity and Born charges with their ground state (16 atoms, 242 k-points, further k-points of its own for the field's response): 3.3 min on 16 vCPUs (Intel Xeon).", "pydefect, finite-size charge corrections, 10 runs: 2 to 4 s each on 4 vCPUs, summing to 24 s.", "Its runs, timed or not, include those on the perfect crystal, and the semilocal search for the defect's structures."]}}